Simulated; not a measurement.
{"material": "amorphous Si₄O₅N₂", "defect": "Nb in place of Si", "method": "These results are calculated by density functional theory, in the hybrid HSE06 unless a key names another functional. The film is modelled by 6 periodic cells, with no surface, which were chosen from 32 for a low energy, a wide gap and few dangling bonds. First learned NEP potentials quenched them from the melt at about 4 K/ps and a chosen density, with springs against gas molecules, and the learned PET-MAD-S 1.6 annealed those. r²SCAN then aged each by keeping whichever of over 100 local disturbances lowered it, and r²SCAN+rVV10 relaxed it to zero stress. Plain r²SCAN then relaxed its atoms once more. Each site is a random Si atom of a cell. The film only relaxes about the defect, and isn't melted or annealed with it, so an impurity that was there during growth may be bonded otherwise. Our plane-wave PAW DFT code relaxed each charge at fixed volume and spin, first in r²SCAN (500 eV) from distorted starts and from the neighbouring charges' structures, and then in HSE06 (450 eV) from the best of those, at the k-point (¼, ¼, ¼), with Γ too for the band edges. Spin–orbit coupling and zero-point motion are left out. Charged cells have Kumagai and Oba's correction, and vertical levels that of Gake et al., both in our own code, with the film's dielectric constants from perturbation theory in r²SCAN, at Γ in one to three of its cells.", "known_error": "In our tests, mostly on vacancies, H and main-group guests in oxides and nitrides, a site's thermodynamic level in HSE06 moved by 0.05 eV in VASP at the same structures (root mean square), by 0.2 in a cell four times as large, and by 0.2 with 60% more starts, which moved a mean of six sites by 0.1. Most hardly moved, and a few by 1 eV or more. Those starts moved HSE06's vertical levels by 0.4 eV, and formation energies in both HSE06 and r²SCAN by 0.2, apart from two sites in Si₃N₄. Where we compared them, HSE06's gaps of such cells lay from about 1.5 eV under measured ones (SiO₂ and AlN) to about 1 over (Nb₂O₅), so whether a level near an edge is in a real film's gap isn't settled.", "check_against_measurements": "We found no measured level of an identified defect in an amorphous nitride. In HSE06, eleven vertical levels in amorphous oxides were 0.9 eV from measured absorption, photoemission and detrapping energies (root mean square), which misses our bar of 0.6, though an absorption also has the attraction that these leave out. The error in a change was 1.2 eV, against 2.1 for predicting none. HSE06's thermodynamic levels in two silicate glasses failed against redox potentials in melts: under 80% of pairs were in order, and changes were worse than predicting none. A melt compensates each charge and these cells don't, and the errors follow the defect's charge, by about 1 eV for each unit.", "warnings": ["Some of these results are doubtful; see the notes after them."], "definitions": "A level is the Fermi level at which two relaxed charges are equal in energy, whatever barrier lies between them. A vertical level keeps the atoms of its first charge, and has no attraction between electron and hole. Each method's edges are its own highest filled and lowest empty levels of the same cell with nothing added. They can be tail states, and they and the film's own traps can lie on the miscoordinated atoms that a fast quench leaves. U is the level at which a charge gains an electron less that at which it loses one. It is given only at sites where every carrier is on or beside the defect, and the spin on the Nb changes in both steps with no bond between anions made or broken, so its mean needn't be the difference of the mean levels. A carrier counts as spread if under about half of it lies in a sphere of 15 atoms' volume. So small a cell can't hold a shallow, hydrogen-like state. A state with no unpaired electron is spin-restricted. Each method has its own state of each charge, which is the lowest that it found, except that one with a spread carrier has to be 0.7 eV lower to count, and one with a carrier trapped elsewhere 0.5 eV. Charges that weren't tried can be lower, as the film itself can trap further carriers. A bond is any contact within 0.45 Å of the covalent radii's sum that no third atom bridges at over 80°. Formation energies have the Fermi level at the method's own valence edge, and exchange atoms with bcc Nb and Si. They leave out what the glass itself gained, where undoing the defect shows a gain. If the Nb held all the change, its formal valence would be the charge plus 4. An atom's spin or share is that in its Voronoi cell.", "charges_tried": ["+1", "0", "−1"], "site": "4 of 6", "place_angstrom": [6.72, 1.08, 3.67], "bonds_of_the_Si_that_was_there_in_r2scan": "O at 1.63, O at 1.64, O at 1.68, N at 1.73 Å", "the_host_cells_atoms_by_number_of_bonds_in_r2scan": {"N": {"3": 20}, "O": {"2": 50}, "Si": {"4": 40}}, "structure_before_relaxing_made_from_the_r2scan_host": {"lattice_angstrom": [[11.634, 0.081, 0.13], [0.072, 10.887, 0.218], [0.131, 0.229, 11.407]], "positions_angstrom": {"N1": [5.5, 7.4, 11.11], "N2": [5.78, 10.94, 4.86], "N3": [0.69, 7.97, 0.64], "N4": [2.12, 9.98, 9.23], "N5": [9.8, 7.62, 12.07], "N6": [10.91, 5.09, 2.33], "N7": [3.94, 0.5, 9.6], "N8": [4.57, 8.75, 9.26], "N9": [9.28, 4.69, 0.34], "N10": [4.95, 4.87, 10.03], "N11": [6.13, 4.45, 7.3], "N12": [11.59, 7.49, 3.46], "N13": [0.51, 0.34, 4.69], "N14": [11.84, 6.14, 11.01], "N15": [1.89, 5.86, 1.93], "N16": [-0.2, 3.01, 0.3], "N17": [7.74, 4.02, 9.64], "N18": [2.92, 6.78, 10.64], "N19": [6.68, 0.52, 10.71], "N20": [10.61, 3.16, 5.19], "O21": [3.92, 6.02, 3.93], "O22": [7.98, 4.08, 4.97], "O23": [8.92, 4.46, 7.3], "O24": [6.73, 4.95, 0.52], "O25": [9.63, 2.28, 8.35], "O26": [8.79, 9.92, 0.2], "O27": [10.57, 6.12, 5.68], "O28": [1.85, 9.17, 4.85], "O29": [2.54, 2.8, 7.56], "O30": [9.46, 2.97, 2.76], "O31": [3.2, 11.35, 3.69], "O32": [6.92, 0.56, 2.13], "O33": [2.06, 4.56, 9.42], "O34": [8.93, 7.74, 4.4], "O35": [6.54, 7.03, 8.44], "O36": [5.43, 2.13, 3.46], "O37": [8.08, 1.61, 4.38], "O38": [3.67, 5.8, 7.96], "O39": [4.35, 5.2, 1.32], "O40": [0.36, 2.37, 2.86], "O41": [11.3, 8.68, 9.73], "O42": [5.16, 6.63, 6.15], "O43": [5.59, 2.44, 9.02], "O44": [0.9, 9.08, 7.18], "O45": [1.57, 0.88, 11.17], "O46": [10.46, 4.46, 9.43], "O47": [3.73, 4.32, 5.83], "O48": [0.88, 5.04, 4.41], "O49": [5.04, 1.81, 0.3], "O50": [1.63, 2.74, 5.1], "O51": [3.3, 9.46, 11.58], "O52": [7.85, 8.63, 2.26], "O53": [4.09, 7.69, 2.33], "O54": [0.49, 4.34, 7.08], "O55": [3.92, 1.74, 5.64], "O56": [10.64, 1.11, 10.55], "O57": [4.25, 10.2, 7.05], "O58": [8.82, 10.91, 9.17], "O59": [4.41, 8.71, 4.84], "O60": [7.68, 6.39, 6.2], "O61": [1.29, 9.88, 2.48], "O62": [11.31, 11.01, 8.44], "O63": [7.36, 8.97, 9.81], "O64": [6.49, 8.84, 6.5], "O65": [10.79, 8.93, 5.56], "O66": [0.68, 2.49, 9.22], "O67": [7.64, 2.49, 0.63], "O68": [10.43, 9.51, 2.14], "O69": [8.31, 6.04, 2.57], "O70": [6.32, 7.25, 3.83], "Si71": [7.95, 4.17, 11.35], "Si72": [6.58, 1.28, 0.72], "Si73": [6.5, 7.27, 6.83], "Si74": [11.42, 4.7, 5.72], "Si75": [4.72, 7.48, 3.86], "Si76": [5.26, 1.36, 10.18], "Si77": [3.51, 6.12, 2.35], "Si78": [9.15, 8.89, 1.35], "Si79": [1.83, 10.48, 3.87], "Si80": [2.94, 2.93, 6.01], "Si81": [4.4, 1.12, 4.25], "Si82": [6.09, 8.05, 9.62], "Si83": [3.78, 10.1, 8.61], "Si84": [0.57, 9.61, 8.66], "Si85": [5.26, 9.67, 5.84], "Si86": [7.92, 10.36, 10.37], "Si87": [3.96, 8.17, 10.79], "Si88": [9.54, 5.86, 1.53], "Si89": [7.63, 4.78, 6.4], "Si90": [11.87, 8.76, 2.27], "Si91": [5.44, 5.73, 11.47], "Si92": [0.53, 9.64, 5.71], "Si93": [7.81, 7.39, 3.3], "Si94": [6.11, 3.98, 9.0], "Si95": [10.92, 4.71, 10.96], "Si96": [0.54, 5.82, 3.02], "Si97": [-0.7, 3.27, 1.98], "Si98": [10.08, 0.9, 9.03], "Si99": [10.47, 7.53, 4.8], "Si100": [3.39, 5.48, 9.53], "Si101": [2.67, 10.72, 10.69], "Si102": [0.36, 1.9, 10.71], "Si103": [11.21, 7.77, 11.09], "Si104": [0.3, 2.05, 4.48], "Si105": [1.36, 3.61, 8.29], "Si106": [9.04, 2.97, 4.35], "Si107": [9.17, 3.78, 8.72], "Si108": [1.47, 6.44, 0.34], "Si109": [4.63, 5.24, 6.79], "Nb110": [6.72, 1.08, 3.67]}}, "gap_in_hse06_ev": 5.61, "gap_in_r2scan_ev": 4.63, "levels": [{"charges": "+1/0", "above_valence_edge_in_hse06_ev": 2.03, "below_conduction_edge_in_hse06_ev": 3.58, "above_valence_edge_in_r2scan_ev": 1.46}, {"charges": "0/−1", "above_valence_edge_in_hse06_ev": 4.18, "below_conduction_edge_in_hse06_ev": 1.42, "above_valence_edge_in_r2scan_ev": 3.46}], "vertical_levels": [{"from_charge": "+1", "to_charge": "0", "above_valence_edge_in_hse06_ev": 3.17, "below_conduction_edge_in_hse06_ev": 2.44}, {"from_charge": "0", "to_charge": "+1", "above_valence_edge_in_hse06_ev": 0.94, "below_conduction_edge_in_hse06_ev": 4.66}, {"from_charge": "0", "to_charge": "−1", "above_valence_edge_in_hse06_ev": 5.6, "below_conduction_edge_in_hse06_ev": 0.0}, {"from_charge": "−1", "to_charge": "0", "above_valence_edge_in_hse06_ev": 2.64, "below_conduction_edge_in_hse06_ev": 2.97}], "u_by_charge_in_hse06_ev": {"0": 2.16}, "states_in_hse06": [{"charge": "+1", "unpaired_electrons": 0, "lowest_of_the_charges_tried_at_fermi_levels": "below 2.03 eV", "formation_energy_in_r2scan_ev": -0.37, "correction_included_in_hse06_ev": 0.52, "bonds_of_the_added_Nb": "O at 1.85, O at 1.86, O at 1.87, N at 1.90 Å", "unpaired_electrons_tried_in_either_method": [0], "starts": {"HSE06": 1, "r²SCAN": 8}, "largest_force_ev_per_angstrom": 0.019, "relaxed_positions_of_atoms_that_moved_over_0.15_angstrom": {"N2": [5.66, 10.84, 4.88], "N19": [6.7, 0.58, 10.49], "O32": [6.84, 0.45, 1.91], "O37": [8.35, 1.6, 4.57], "O57": [4.11, 10.12, 7.03], "Si72": [6.56, 1.27, 0.52], "Si85": [5.11, 9.54, 5.89], "Si106": [9.19, 3.06, 4.44]}}, {"charge": "0", "unpaired_electrons": 1, "carriers": "on or beside the defect", "lowest_of_the_charges_tried_at_fermi_levels": "above 2.03 eV and below 4.18 eV", "formation_energy_in_r2scan_ev": 1.09, "bonds_of_the_added_Nb": "O at 1.89, O at 1.92, O at 1.96, N at 2.00 Å", "atoms_with_most_spin": [{"atom": "Nb110", "spin": 0.82}], "unpaired_electrons_tried_in_either_method": [1], "starts": {"HSE06": 1, "r²SCAN": 9}, "largest_force_ev_per_angstrom": 0.034, "relaxed_positions_of_atoms_that_moved_over_0.15_angstrom": {"N2": [5.64, 10.82, 4.88], "N19": [6.7, 0.6, 10.46], "N20": [10.73, 3.28, 5.23], "O32": [6.86, 0.37, 1.83], "O37": [8.42, 1.61, 4.69], "O43": [5.49, 2.5, 8.91], "O49": [5.01, 1.78, 0.16], "O57": [4.09, 10.1, 7.03], "O59": [4.31, 8.58, 4.85], "Si72": [6.54, 1.26, 0.52], "Si76": [5.22, 1.37, 10.02], "Si85": [5.11, 9.57, 5.85], "Si106": [9.17, 3.05, 4.47], "Nb110": [6.97, 0.92, 3.63]}}, {"charge": "−1", "unpaired_electrons": 2, "carriers": "on or beside the defect", "lowest_of_the_charges_tried_at_fermi_levels": "above 4.18 eV", "formation_energy_in_r2scan_ev": 4.55, "correction_included_in_hse06_ev": 0.17, "bonds_of_the_added_Nb": "O at 1.92, O at 1.96, N at 2.06, O at 2.27 Å", "atoms_with_most_spin": [{"atom": "Nb110", "spin": 1.62}], "unpaired_electrons_tried_in_either_method": [0, 2], "starts": {"HSE06": 2, "r²SCAN": 21}, "largest_force_ev_per_angstrom": 0.016, "relaxed_positions_of_atoms_that_moved_over_0.15_angstrom": {"N1": [5.43, 7.56, 11.03], "N2": [5.62, 10.81, 4.8], "N4": [1.97, 10.03, 9.22], "N8": [4.36, 8.73, 9.14], "N9": [9.29, 4.52, 0.46], "N19": [6.49, 0.66, 10.89], "N20": [10.8, 3.29, 5.24], "O22": [8.08, 4.09, 5.08], "O23": [8.94, 4.58, 7.42], "O24": [6.91, 5.36, 0.31], "O26": [8.67, 9.72, 0.02], "O29": [2.61, 2.59, 7.38], "O31": [3.13, 11.28, 3.56], "O32": [7.32, 0.45, 1.85], "O33": [2.26, 4.39, 9.36], "O36": [5.42, 1.62, 2.69], "O37": [8.65, 1.54, 4.85], "O39": [4.48, 5.29, 1.28], "O48": [1.01, 5.14, 4.42], "O49": [4.67, 1.83, 0.3], "O50": [1.74, 2.77, 4.99], "O54": [0.69, 4.37, 7.09], "O55": [4.16, 2.04, 5.08], "O57": [4.05, 10.29, 7.0], "O58": [8.57, 11.24, 9.28], "O59": [4.27, 8.56, 4.94], "O62": [11.06, 10.87, 8.47], "O63": [7.05, 9.33, 9.6], "O64": [6.34, 8.89, 6.54], "O67": [7.07, 2.81, 0.85], "O68": [10.34, 9.45, 2.01], "Si72": [6.2, 1.4, 1.03], "Si74": [11.6, 4.77, 5.76], "Si76": [5.11, 1.41, 10.24], "Si78": [9.06, 8.8, 1.24], "Si80": [3.08, 2.91, 5.84], "Si81": [4.48, 1.01, 3.87], "Si82": [5.95, 8.2, 9.52], "Si83": [3.62, 10.15, 8.57], "Si85": [5.07, 9.66, 5.85], "Si86": [7.69, 10.55, 10.43], "Si87": [3.84, 8.19, 10.7], "Si91": [5.52, 5.9, 11.4], "Si105": [1.53, 3.48, 8.22], "Si106": [9.22, 3.02, 4.54], "Nb110": [7.24, 0.76, 3.74]}}], "notes_on_the_results": {"warnings": ["HSE06 often shares a hole between two O in silica, as at five of our six sites of Al there, where spin resonance finds it on one."]}}